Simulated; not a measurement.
{"material": "amorphous SiO₂/largely crystalline HfO₂ with an oxide layer of 50% Ba and 50% Sr", "family": "dipole layers between amorphous silica and largely crystalline hafnia", "design": {"dopant": "Ba", "codopant": "Sr", "share": 50}, "added_cations_1e14_per_cm2": {"Ba": 3.63, "Sr": 3.63}, "method": "Learned potentials made this structure. NEP89 quenched the two films, and PET-MAD relaxed them, and then, with every mass set to 25 u, melted the middle of the stack at 5000 K, held it at 3200 K for 4.5 ps, cooled it to 1400 K in 9 ps and then to 100 K, and relaxed it. r²SCAN at 500 eV (PAW, Γ point, dipole correction) then relaxed it for up to 12 steps, towards 0.12 eV/Å. Atoms tagged 0 stayed where the potentials put them, and those tagged 2 moved as one body. The undoped stacks' and crystalline oxides' values were calculated beforehand in the DFT code, with the same PAW files. A threshold shift is the vacuum step of a blank, which is the same stack with a layer of HfO₂, less this stack's.", "check_against_measurements": "This method missed its check: for six elements, differences between mean shifts were 0.32 V off, where 0.25 was allowed and predicting no change gives 0.44. That supports a large change's direction, and not its size. The other quantities are unchecked. No measured shift was compared for Ba. Measured with Sr alone, in other stacks: the most negative of five caps of unknown dose (Kirsch et al., Applied Physics Letters, 2008), whose shifts were 0.25 to 0.6 V in size (Sivasubramani et al., VLSI Symposium 2007).", "limits": "There is no silicon channel, gate metal or fixed charge, and the layer was put at the interface by hand. The potentials have no explicit long-range electrostatics. PET-MAD's energies favour large dipoles more than r²SCAN's do, so it probably exaggerates differences between layers. The slab's free faces can set its gap. The melt's height is fixed by an assumed volume for each oxide, which the added thickness mostly repeats.", "note": "This is one small glass. Its step scatters from glass to glass by 0.6 to 1.2 V, depending on the layer, so only the mean of many is a prediction. A state's shares are as the DFT code divides it among the atoms, and another division would give other shares.", "zero_of_the_shifts": "The blank only adds HfO₂ to HfO₂, which should shift nothing, yet its vacuum step lies 0.26 ± 0.05 V from that of the stack with no layer, for an unknown cause. So the zero of these shifts is unsure by about that much, and those from the blank were mostly more negative than the measured ones.", "threshold_shift_of_all_cells_V": {"mean": -1.174, "standard_error": 0.09, "cells": 127, "mean_from_the_stack_with_no_layer": -0.912}, "r2SCAN": {"vacuum_step_hafnia_less_silica_eV": 0.086, "slab_gap_eV": 3.882, "highest_filled_state_shares": {"Si": 0.0, "O": 0.95, "Hf": 0.05, "Sr": 0.0, "Ba": 0.0}, "lowest_empty_state_shares": {"Si": 0.09, "O": 0.63, "Hf": 0.06, "Sr": 0.1, "Ba": 0.12}, "threshold_shift_V": -2.107, "largest_force_left_eV_per_angstrom": 0.074, "dopants": {"Ba": {"effective_coordination_number": 5.43, "oxygen_bond_angstrom": 2.691, "share_of_its_oxygens_on_Si": 0.71, "share_of_its_oxygens_on_Hf": 0.43}, "Sr": {"effective_coordination_number": 5.09, "oxygen_bond_angstrom": 2.454, "share_of_its_oxygens_on_Si": 0.47, "share_of_its_oxygens_on_Hf": 0.58}}, "Si_O_Si_bridges": 42, "oxygens_on_one_Si": 12, "O_O_bonds": 0}, "structure_from_the_learned_potentials": {"cell_angstrom": [10.5, 10.5, 29.0], "elements": "Si O O Si O O Si O O O O O O O O O O O Si Si O Si O O O O Si Si O O Si O O Si Si O Si O Si Si O O O O Si Si O O O O O O O Si Si O O O Si Si Si O O Si O O O Si O O O Si O Hf Hf O Hf O O O Hf O O Hf O O O O O O Hf Hf Hf O O O O Hf O Hf Hf O O Hf Hf O O Hf O Hf Hf O Hf O Hf O Hf O O O O O Hf O O Hf O O O Hf O O O O O O O O O O O Hf O Hf O O O Sr Ba O Sr O O Ba Sr Ba Ba O Sr O", "tags": "1101100101110010011011110110010001000101000001111001001000110110100010101112221221122122211212112222111212211222211211112211221211212112212211121111111111111111", "positions_angstrom": [[4.964, 0.248, 15.108], [4.141, 9.654, 9.658], [6.627, 9.704, 5.256], [9.477, 2.116, 11.756], [8.226, 7.146, 9.671], [6.718, 4.893, 7.45], [4.509, 2.993, 8.163], [5.878, 2.911, 9.044], [7.6, 8.615, 7.547], [0.185, 1.002, 11.936], [7.536, 6.16, 12.223], [7.142, 9.437, 10.375], [5.556, 5.339, 5.112], [1.045, 4.351, 5.773], [6.35, 9.988, 15.568], [8.348, 3.036, 8.113], [1.243, 9.675, 5.387], [7.498, 4.676, 10.03], [0.788, 6.147, 10.881], [0.204, 8.68, 6.163], [4.395, 8.066, 11.603], [8.488, 9.957, 11.202], [2.681, 0.342, 12.073], [0.826, 7.568, 10.039], [4.457, 6.346, 7.232], [8.226, 1.068, 11.357], [4.415, 8.033, 10.033], [7.862, 9.688, 6.332], [9.864, 2.401, 6.076], [1.352, 4.859, 10.042], [4.021, 10.445, 8.272], [7.293, 3.114, 5.664], [2.915, 6.08, 5.139], [0.901, 3.336, 9.728], [3.371, 5.82, 8.295], [4.822, 3.277, 6.583], [7.117, 3.914, 8.693], [9.569, 9.508, 10.107], [1.555, 5.878, 6.029], [8.17, 5.947, 10.786], [3.652, 4.265, 8.712], [3.831, 10.454, 5.152], [1.917, 5.953, 7.61], [3.85, 1.557, 8.362], [6.113, 4.17, 6.111], [1.567, 0.82, 11.071], [5.759, 7.66, 9.224], [0.331, 8.522, 14.222], [3.987, 0.495, 16.395], [1.891, 1.73, 6.005], [5.171, 9.845, 7.291], [1.946, 2.268, 10.397], [8.015, 0.734, 6.821], [0.844, 2.901, 6.509], [9.34, 9.129, 14.314], [9.223, 9.119, 5.654], [2.683, 10.059, 7.437], [0.941, 3.118, 8.123], [0.432, 9.001, 9.39], [7.23, 8.287, 9.123], [2.395, 0.167, 5.95], [1.385, 6.311, 12.339], [8.621, 9.305, 12.714], [8.362, 2.306, 6.642], [1.425, 10.19, 9.882], [4.749, 7.971, 5.233], [0.517, 7.113, 5.771], [4.431, 6.442, 5.618], [9.736, 5.69, 11.102], [0.293, 8.938, 7.77], [9.972, 2.972, 10.438], [5.069, 9.499, 5.692], [7.716, 7.462, 20.069], [6.582, 2.184, 19.665], [3.826, 3.906, 18.799], [3.784, 9.138, 22.068], [4.902, 7.39, 22.357], [6.267, 0.387, 23.829], [5.396, 8.788, 18.11], [3.783, 5.643, 22.069], [4.9, 0.389, 22.354], [8.371, 8.06, 15.137], [7.317, 6.531, 17.674], [7.565, 9.132, 23.458], [3.784, 2.141, 22.067], [0.032, 7.389, 20.15], [9.035, 5.636, 22.069], [6.311, 2.133, 21.871], [8.71, 0.383, 23.88], [5.577, 7.012, 15.578], [6.702, 8.246, 16.588], [2.317, 9.137, 23.462], [1.163, 5.602, 19.741], [3.46, 3.891, 23.881], [2.841, 9.107, 18.171], [5.197, 0.385, 20.031], [8.709, 3.881, 23.879], [4.899, 3.892, 22.355], [8.714, 7.385, 23.886], [7.562, 2.132, 23.456], [3.895, 0.53, 18.441], [5.143, 7.379, 20.213], [2.47, 7.384, 20.043], [2.314, 2.139, 23.457], [6.657, 9.125, 19.771], [1.018, 3.889, 23.831], [9.036, 9.132, 22.068], [1.359, 9.14, 19.752], [5.087, 5.525, 18.311], [10.154, 7.384, 22.36], [10.15, 3.884, 22.356], [1.065, 9.128, 21.878], [7.565, 5.633, 23.458], [2.436, 0.411, 19.922], [9.147, 0.378, 18.653], [3.466, 7.391, 23.888], [1.251, 2.153, 19.771], [10.454, 5.296, 18.113], [4.195, 9.792, 14.046], [5.515, 1.607, 14.365], [6.313, 9.131, 21.874], [6.272, 7.385, 23.831], [3.843, 7.32, 18.638], [5.214, 3.844, 20.281], [6.268, 3.887, 23.829], [2.314, 5.64, 23.461], [2.402, 3.887, 20.171], [1.061, 2.133, 21.873], [7.93, 9.346, 18.052], [9.24, 3.69, 18.08], [6.312, 5.634, 21.873], [2.689, 2.228, 18.223], [1.062, 5.633, 21.875], [10.468, 2.007, 18.114], [7.717, 0.405, 20.104], [3.46, 0.39, 23.88], [9.034, 2.132, 22.065], [7.64, 4.076, 19.33], [1.023, 7.384, 23.836], [1.019, 0.389, 23.83], [10.419, 0.413, 20.26], [6.64, 5.846, 19.682], [7.916, 1.892, 18.028], [10.15, 0.383, 22.356], [5.193, 2.337, 18.215], [9.426, 0.056, 15.048], [8.568, 3.982, 16.229], [9.466, 7.431, 17.982], [1.404, 10.422, 15.964], [10.369, 3.788, 20.185], [2.368, 8.504, 12.847], [2.658, 5.609, 18.242], [3.392, 6.881, 9.515], [5.041, 0.894, 11.903], [7.88, 1.792, 15.153], [6.182, 7.95, 13.302], [9.69, 5.47, 13.81], [0.18, 9.53, 18.102], [6.289, 4.882, 16.327], [9.09, 2.947, 13.049]]}, "structure_after_r2SCAN": {"cell_angstrom": [10.5, 10.5, 29.0], "elements": "Si O O Si O O Si O O O O O O O O O O O Si Si O Si O O O O Si Si O O Si O O Si Si O Si O Si Si O O O O Si Si O O O O O O O Si Si O O O Si Si Si O O Si O O O Si O O O Si O Hf Hf O Hf O O O Hf O O Hf O O O O O O Hf Hf Hf O O O O Hf O Hf Hf O O Hf Hf O O Hf O Hf Hf O Hf O Hf O Hf O O O O O Hf O O Hf O O O Hf O O O O O O O O O O O Hf O Hf O O O Sr Ba O Sr O O Ba Sr Ba Ba O Sr O", "tags": "1101100101110010011011110110010001000101000001111001001000110110100010101112221221122122211212112222111212211222211211112211221211212112212211121111111111111111", "positions_angstrom": [[5.215, 0.613, 14.682], [4.124, 9.657, 9.662], [6.627, 9.704, 5.256], [9.44, 2.271, 11.633], [8.2, 7.193, 9.736], [6.718, 4.893, 7.45], [4.509, 2.993, 8.163], [5.869, 2.926, 9.055], [7.6, 8.615, 7.547], [0.086, 1.1, 11.811], [7.573, 6.125, 12.256], [7.138, 9.54, 10.286], [5.556, 5.339, 5.112], [1.045, 4.351, 5.773], [6.616, 10.429, 15.191], [8.348, 3.036, 8.113], [1.243, 9.675, 5.387], [7.523, 4.692, 10.019], [0.837, 6.241, 10.864], [0.204, 8.68, 6.163], [4.403, 7.92, 11.569], [8.497, 10.17, 11.016], [2.575, 0.443, 12.155], [0.789, 7.659, 10.029], [4.457, 6.346, 7.232], [8.174, 1.269, 11.16], [4.407, 8.032, 10.015], [7.862, 9.688, 6.332], [9.864, 2.401, 6.076], [1.404, 4.938, 10.025], [4.021, 10.445, 8.272], [7.293, 3.114, 5.664], [2.915, 6.08, 5.139], [0.943, 3.416, 9.713], [3.371, 5.82, 8.295], [4.822, 3.277, 6.583], [7.117, 3.914, 8.693], [9.529, 9.696, 9.886], [1.555, 5.878, 6.029], [8.205, 5.952, 10.813], [3.652, 4.265, 8.712], [3.831, 10.454, 5.152], [1.917, 5.953, 7.61], [3.85, 1.557, 8.362], [6.113, 4.17, 6.111], [1.52, 0.881, 11.078], [5.755, 7.69, 9.199], [0.481, 8.804, 14.015], [4.145, 0.697, 15.897], [1.891, 1.73, 6.005], [5.171, 9.845, 7.291], [1.962, 2.334, 10.416], [8.015, 0.734, 6.821], [0.844, 2.901, 6.509], [9.502, 9.419, 14.066], [9.223, 9.119, 5.654], [2.683, 10.059, 7.437], [0.941, 3.118, 8.123], [0.434, 9.084, 9.372], [7.227, 8.319, 9.123], [2.395, 0.167, 5.95], [1.487, 6.427, 12.291], [8.765, 9.521, 12.492], [8.362, 2.306, 6.642], [1.441, 10.256, 9.879], [4.749, 7.971, 5.233], [0.517, 7.113, 5.771], [4.431, 6.442, 5.618], [9.788, 5.764, 11.088], [0.293, 8.938, 7.77], [9.983, 3.107, 10.337], [5.069, 9.499, 5.692], [8.014, 7.734, 19.57], [6.846, 2.449, 19.183], [4.109, 4.121, 18.27], [4.089, 9.404, 21.554], [5.206, 7.656, 21.843], [6.571, 0.653, 23.315], [5.59, 9.262, 17.706], [4.087, 5.909, 21.554], [5.204, 0.654, 21.84], [8.521, 8.328, 14.836], [7.482, 6.911, 17.188], [7.87, 9.398, 22.944], [4.089, 2.407, 21.552], [0.329, 7.653, 19.612], [9.339, 5.902, 21.555], [6.615, 2.399, 21.357], [9.014, 0.648, 23.365], [5.564, 7.512, 15.276], [6.872, 8.655, 16.203], [2.621, 9.403, 22.947], [1.462, 5.866, 19.208], [3.765, 4.156, 23.367], [3.064, 9.312, 17.648], [5.493, 0.678, 19.59], [9.014, 4.147, 23.364], [5.204, 4.157, 21.84], [9.018, 7.65, 23.371], [7.866, 2.398, 22.941], [4.205, 0.691, 17.97], [5.434, 7.644, 19.664], [2.773, 7.603, 19.514], [2.618, 2.405, 22.942], [6.952, 9.416, 19.319], [1.322, 4.155, 23.316], [9.34, 9.398, 21.554], [1.631, 9.368, 19.226], [5.362, 5.74, 17.797], [10.458, 7.65, 21.846], [10.454, 4.15, 21.841], [1.369, 9.393, 21.363], [7.869, 5.899, 22.944], [2.74, 0.637, 19.405], [9.421, 0.65, 18.18], [3.77, 7.657, 23.373], [1.558, 2.394, 19.251], [10.721, 5.588, 17.589], [4.654, 10.175, 13.488], [5.627, 2.069, 14.051], [6.617, 9.396, 21.359], [6.577, 7.65, 23.317], [4.111, 7.565, 18.09], [5.482, 4.074, 19.759], [6.572, 4.153, 23.315], [2.618, 5.905, 22.946], [2.687, 4.138, 19.634], [1.365, 2.398, 21.359], [8.175, 9.642, 17.591], [9.511, 3.975, 17.673], [6.616, 5.9, 21.358], [2.958, 2.445, 17.695], [1.366, 5.899, 21.361], [10.749, 2.272, 17.578], [8.02, 0.683, 19.642], [3.764, 0.656, 23.365], [9.338, 2.398, 21.551], [7.926, 4.368, 18.898], [1.327, 7.65, 23.322], [1.323, 0.655, 23.316], [10.724, 0.692, 19.747], [6.908, 6.136, 19.181], [8.204, 2.188, 17.575], [10.454, 0.649, 21.841], [5.474, 2.526, 17.707], [9.55, 0.357, 14.773], [8.76, 4.35, 15.846], [9.7, 7.717, 17.458], [1.52, 11.076, 15.604], [10.66, 4.04, 19.641], [2.622, 8.582, 12.97], [2.933, 5.846, 17.695], [3.369, 6.906, 9.475], [4.862, 1.492, 11.687], [7.985, 2.107, 14.935], [6.397, 8.272, 12.957], [9.841, 5.694, 13.805], [0.427, 9.806, 17.608], [6.47, 5.331, 15.744], [9.13, 3.132, 12.913]]}, "run_times": ["melt and quench of 2 cells with the learned potential PET-MAD, 64 runs (160 atoms): 2,020 to 5,320 s each on 4 vCPUs (AMD EPYC, Intel Xeon).", "r²SCAN relaxation, 127 runs (160 atoms): 115 to 1,219 s each on 16 vCPUs (AMD EPYC, Intel Xeon).", "HSE06 single point, 4 runs (160 atoms): 393 to 486 s each on 16 vCPUs (AMD EPYC)."]}